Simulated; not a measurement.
{"series": "Knocking atoms off bare GaSb(110), along the normal", "what_changes": "the kicked atoms", "about": "These values are gathered from the members' own records, and the series may have further members that aren't given here. A pair of members is compared in the methods that have both. The methods disagree on it if two put it in opposite orders, each by more than any stated margin, and it's otherwise too close to tell if one is within that margin. Signs are counted likewise. A percentage is null where the mean size is within the margin. Agreement between methods doesn't show that they're right.", "quantities": [{"quantity": "the least kick that takes it off, in eV", "methods_and_checks": ["Molecular dynamics in r²SCAN in VASP, on few k-points, with each threshold found to within 3%. Where surfaces are compared, each has one site, chosen for its few bonds to the host, and beside a foreign atom if any is. It needn't be the easiest site. A group's atoms all get the same velocity, and the threshold for a recoil of just one of them could be quite different. A sample was searched again in other functionals. Three thresholds in r²SCAN were checked against electron-beam damage. A threshold's largest part is the energy to free an atom, which was checked by 24 elements' cohesive energies, without zero-point or spin–orbit terms. In r²SCAN those are a mean of 0.36 eV (6%) off, and the differences between elements 0.51 eV (25%), of which 94% have the right sign. The three thresholds meet the marks that were set beforehand, and those differences miss theirs, of 20%. Neither check has a surface of this sort, so it's unchecked."], "members": [{"member": "Ga from atom 48, with 3 bonds to Sb", "r²SCAN": 5.23, "PBEsol": 5.34, "RPBE": 4.46}, {"member": "Sb from atom 54, with 3 bonds to Ga", "r²SCAN": 7.71}]}, {"quantity": "the frozen removal energy, in eV", "methods_and_checks": ["In VASP, on few k-points. The energy to take the kicked atoms far away with every atom frozen, theirs and the slab's, as single points on the r²SCAN structure. The slab and the free atoms are each neutral, and each the lowest that a few starting spins led to. The other methods start from r²SCAN's electronic states, and only rVV10 has long-range dispersion. Nothing relaxes, so it's more than a desorption energy. It can't be measured."], "members": [{"member": "Ga from atom 48, with 3 bonds to Sb", "r²SCAN": 4.87, "r²SCAN+rVV10": 5.05, "PBEsol": 5.08, "RPBE": 4.07, "HSE06": 4.99}, {"member": "Sb from atom 54, with 3 bonds to Ga", "r²SCAN": 5.14, "r²SCAN+rVV10": 5.35, "PBEsol": 5.36, "RPBE": 4.39, "HSE06": 5.25}], "agreement": {"margin": 0.1, "all methods": {"on_each_member's_sign": {"agree": 2, "disagree": 0}, "on_each_pair's_order": {"agree": 1, "disagree": 0}}, "r²SCAN+rVV10 against r²SCAN": {"on_each_member's_sign": {"agree": 2, "disagree": 0}, "on_each_pair's_order": {"agree": 1, "disagree": 0}, "mean_difference": 0.195, "mean_absolute_difference_as_percent_of_the_mean_size": 3.9, "mean_absolute_difference_in_changes_between_members_as_percent_of_their_mean_size": 11.1}, "PBEsol against r²SCAN": {"on_each_member's_sign": {"agree": 2, "disagree": 0}, "on_each_pair's_order": {"agree": 1, "disagree": 0}, "mean_difference": 0.215, "mean_absolute_difference_as_percent_of_the_mean_size": 4.3, "mean_absolute_difference_in_changes_between_members_as_percent_of_their_mean_size": 3.7}, "RPBE against r²SCAN": {"on_each_member's_sign": {"agree": 2, "disagree": 0}, "on_each_pair's_order": {"agree": 1, "disagree": 0}, "mean_difference": -0.775, "mean_absolute_difference_as_percent_of_the_mean_size": 15.5, "mean_absolute_difference_in_changes_between_members_as_percent_of_their_mean_size": 18.5}, "HSE06 against r²SCAN": {"on_each_member's_sign": {"agree": 2, "disagree": 0}, "on_each_pair's_order": {"agree": 1, "disagree": 0}, "mean_difference": 0.115, "mean_absolute_difference_as_percent_of_the_mean_size": 2.3, "mean_absolute_difference_in_changes_between_members_as_percent_of_their_mean_size": 3.7}}}]}